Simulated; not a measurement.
{"what": "The passage of one V atom through monolayer 1H-TaS₂ with no defect.", "series": ["Metals through monolayer 1H-TaS₂ with no defect (the metal changes)", "V through openings in monolayer 1H-TaS₂ (the opening changes)", "V through sheets with no defect (the sheet changes)"], "method": "Plane-wave PAW DFT in our DFT code, with a smooth cutoff about 390 eV, Gaussian smearing of 0.1 eV, a dipole correction and a search for lower electronic states at each minimum and top. Structures, and every value that names no other method, are from rev-vdW-DF2 on a shifted 2×2 k-mesh, at its own lattice constant. The values of r²SCAN+rVV10, RPBE are single points at those structures, and not their own minima or saddles. RPBE has no dispersion. In our tests r²SCAN+rVV10 made cells of this sheet magnetic with no guest, which is probably false and makes that method's values noisy. Each value under energies includes the change that rev-vdW-DF2 gave on a shifted 4×4 k-mesh. The periodic cell is neutral, with one guest, and the sheet free-standing, with no substrate, metal film or field. Energies are static, with no zero-point or thermal terms, and with collinear spin and no spin–orbit coupling.", "search": "The learned potential PET-MAD-S 1.6 proposed the structures: it dropped the atom on up to ten spots of each face (or of one, where they're alike) and put it at 16 random places in the sheet, all within 2.5 Å of the cell's middle, and relaxed 13 ways through, of which 3 had their minima relaxed in DFT. The minima and tops given here were then relaxed in rev-vdW-DF2, with every atom free and the cell fixed, the tops by a climbing elastic band. The atom was also dropped on any of the usual sites that those lacked in rev-vdW-DF2 itself. The path is the lowest over all those hops, which may be joined through copies by symmetry. Hops that looked far lower than the highest weren't climbed. No path was tried on which the atom stays behind in place of one of the sheet's, so a lower route may exist.", "lab_check": "The barriers are unchecked, as we found no measured one for a metal's passage through a known opening. Against related measurements, mostly on supported sheets or bulk crystals, r²SCAN+rVV10 missed two of our marks. Taking a top under the free atom's energy plus 0.3 eV as passable, it gave 4 of 5 reported outcomes (3 of them inferred with DFT's help), but not the only one that was blocked, Au at bilayer silica. For K on graphene it gave a binding 46% (0.46 eV) stronger, and a height just over 7% lower, than those on graphite, against marks of 25% and 7%. It met our marks on 6 bond lengths in graphene's holes (1.2% off on average; 4 are EXAFS fits of N-doped carbon powders) and on adatoms' sites and magnetism (5 of 6 right, but not Co's site).", "known_errors": "The search can miss a lower path or minimum. A second one, with other random starts and twice the effort, moved 5 of 58 random cases' barriers by over 0.1 eV: one down by 0.4 eV (53%), and four up by 8 to 14%. Another learned potential led DFT to a barrier over 0.1 eV lower in 2 of 27 (by 4 to 5%), and to such a deeper minimum in 1 of 28 (by 7% of its binding). Cells about twice as large moved 10 barriers by 0.05 eV on average (1.5% of their mean, but 45% of the smallest), and their binding energies by up to 7%, though the cases that depend most on the k-mesh weren't among them. In 4 cases VASP, on the same structures, differed by up to 0.02 eV in the barrier (at most 8%) and up to 0.13 eV in the binding energy (29% of that one).", "definitions": "A minimum counts if the guest has pulled none of the sheet's atoms from its place, or else only where no other was found. A landing is the lowest such one that an atom dropped from that side relaxed into, which can lie within the sheet, or at which the proposed paths stopped at over 2.1 Å from the middle on that side, if the way from there has the same top. A barrier is the path's top over that landing, so it leaves out the energy to get away again afterwards. The binding energy is the free atom's and the empty sheet's, less that of the deepest minimum that counts, which needn't lie on the path. A height is over the sheet's middle plane, as that lies about the atom. The solid metal is bcc V.", "empty_sheet": {"cell": "Ta16S32", "unstrained_lattice_constant_A": 3.325, "faces_are_alike": true, "widest_straight_channel_radius_to_the_nuclei_A": 1.92, "cell_moment_muB": {"rev-vdW-DF2": 0.0, "r²SCAN+rVV10": 0.02, "RPBE": 0.05}, "work_function_of_the_upper_face_eV": 6.12}, "free_atom_moment_muB": {"rev-vdW-DF2": 5.0, "r²SCAN+rVV10": 5.0, "RPBE": 5.0}, "energies": {"barrier_from_above_eV": {"rev-vdW-DF2": 2.91, "r²SCAN+rVV10": 3.23, "RPBE": 2.98}, "binding_energy_eV": {"rev-vdW-DF2": 5.47, "r²SCAN+rVV10": 4.54, "RPBE": 4.63}, "top_over_the_free_atom_eV": {"rev-vdW-DF2": -2.56, "r²SCAN+rVV10": -1.3, "RPBE": -1.65}, "deepest_minimum_over_the_solid_metal_eV": {"rev-vdW-DF2": 0.1}, "top_over_the_solid_metal_eV": {"rev-vdW-DF2": 3.01}}, "agreement": {"barrier_from_above": "The 3 functionals span 0.32 eV (11% of rev-vdW-DF2's value), and agree on the sign.", "binding_energy": "The 3 functionals span 0.93 eV (17% of rev-vdW-DF2's value), and agree on the sign.", "top_over_the_free_atom": "The 3 functionals span 1.26 eV (49% of rev-vdW-DF2's value), and agree on the sign."}, "rates": {"about": "log₁₀ of the passages a second of an atom at the upper landing, by Arrhenius's law with an assumed, and not calculated, attempt frequency of 10¹³ per second. It leaves out getting away on the far side, and the atom's leaving by easier ways.", "at_100_C": {"rev-vdW-DF2": -26.3, "r²SCAN+rVV10": -30.6, "RPBE": -27.2, "spread_in_decades": 4.3}, "at_400_C": {"rev-vdW-DF2": -8.8, "r²SCAN+rVV10": -11.2, "RPBE": -9.3, "spread_in_decades": 2.4}}, "landing_from_above": {"height_A": 2.06, "nearest_neighbours_A": {"S": [2.17, 2.18, 2.18], "Ta": [2.82, 2.83, 2.85]}, "guest_hirshfeld_moment_muB": 0.0, "guest_bader_charge_e": 1.03, "largest_move_of_a_sheet_atom_A": 0.23, "cell_moment_muB": {"rev-vdW-DF2": 0.0, "r²SCAN+rVV10": 2.07, "RPBE": 1.55}, "work_function_of_the_upper_face_eV": 5.47}, "top_of_the_path": {"height_A": -0.54, "nearest_neighbours_A": {"S": [2.19, 2.29, 2.32, 2.57, 2.59], "Ta": [2.51, 2.69, 2.91, 3.17]}, "guest_hirshfeld_moment_muB": 0.0, "guest_bader_charge_e": 1.1, "sheet_bonds_opened": ["S–Ta from 2.48 to 4.42 Å", "S–Ta from 2.48 to 3.62 Å"], "largest_move_of_a_sheet_atom_A": 1.19, "cell_moment_muB": {"rev-vdW-DF2": 0.0, "r²SCAN+rVV10": 0.13, "RPBE": 0.0}, "work_function_of_the_upper_face_eV": 5.78, "energy_of_bending_the_sheet_alone_eV": 4.89}, "path": {"about": "From above to below, in rev-vdW-DF2, without the finer mesh. Energies count from the landing from above, and the images' include the smearing's entropy.", "steps": [{"minimum_eV": 0.0, "height_A": 2.06, "nearest_neighbours_A": {"S": [2.17, 2.18, 2.18], "Ta": [2.82, 2.83, 2.85]}}, {"hop": "not climbed, as it looked far lower than the highest"}, {"minimum_eV": 1.1, "height_A": 1.25, "nearest_neighbours_A": {"S": [2.17, 2.25, 2.46, 2.58, 2.69], "Ta": [2.56, 2.68, 3.16, 3.33]}}, {"hop": "climbed", "top_eV": 2.95, "images_height_A": [1.25, 1.14, 0.79, 0.41, 0.05, -0.15, -0.54, -0.92, -1.25], "images_eV": [1.1, 1.24, 1.46, 1.8, 2.62, 2.96, 2.96, 2.32, 1.1], "images_cell_moment_muB": [0, 0, 0, 0, 0, 0, 0, 0, 0]}, {"minimum_eV": 1.1, "height_A": -1.25, "nearest_neighbours_A": {"S": [2.17, 2.25, 2.46, 2.58, 2.69], "Ta": [2.56, 2.68, 3.16, 3.33]}}, {"hop": "not climbed, as it looked far lower than the highest"}, {"minimum_eV": 0.0, "height_A": -2.06, "nearest_neighbours_A": {"S": [2.17, 2.18, 2.18], "Ta": [2.82, 2.83, 2.85]}}], "higher_paths_tops_eV": [3.04, 3.36]}, "structures": {"about": "Cartesian positions in Å, from rev-vdW-DF2, of the guest and of 24 of the sheet's atoms about its way.", "cell": [[13.302, 0.0, 0.0], [-6.651, 11.52, 0.0], [0.0, 0.0, 17.0]], "empty": ["Ta 0.00 1.92 0.00", "S 1.66 0.96 1.57", "S 1.66 0.96 -1.57", "S 0.00 3.84 1.57", "S 0.00 3.84 -1.57", "Ta 3.34 -3.84 0.00", "Ta 1.66 -0.96 0.00", "S 3.32 -1.92 1.56", "S 3.32 -1.92 -1.56", "Ta 3.31 1.92 0.00", "Ta -3.32 -3.83 0.00", "S -1.67 -4.80 1.57", "S -1.67 -4.80 -1.56", "S -3.33 -1.92 1.57", "S -3.33 -1.92 -1.57", "Ta -3.33 1.92 0.00", "S -1.66 0.96 1.57", "S -1.66 0.96 -1.57", "Ta -0.01 -3.83 0.00", "S 1.66 -4.80 1.55", "S 1.66 -4.80 -1.55", "Ta -1.67 -0.96 0.00", "S 0.00 -1.92 1.57", "S 0.00 -1.92 -1.57"], "landing_from_above": ["V 0.00 -0.01 2.11", "Ta 0.00 1.96 0.06", "S 1.83 1.07 1.65", "S 1.64 0.94 -1.50", "S 0.00 3.87 1.60", "S 0.00 3.83 -1.55", "Ta 3.30 -3.83 0.00", "Ta 1.69 -0.97 0.06", "S 3.35 -1.94 1.60", "S 3.32 -1.91 -1.54", "Ta 3.37 1.95 -0.03", "Ta -3.30 -3.83 0.00", "S -1.67 -4.85 1.53", "S -1.67 -4.79 -1.60", "S -3.35 -1.93 1.60", "S -3.32 -1.91 -1.54", "Ta -3.37 1.95 -0.03", "S -1.83 1.07 1.65", "S -1.64 0.94 -1.50", "Ta 0.00 -3.90 -0.03", "S 1.67 -4.85 1.53", "S 1.67 -4.79 -1.60", "Ta -1.69 -0.97 0.06", "S 0.00 -2.13 1.64", "S 0.00 -1.89 -1.50"], "top_of_the_path": ["V 0.04 -0.67 -0.61", "Ta 0.02 2.13 0.20", "S 1.74 1.36 2.10", "S 1.71 0.87 -1.07", "S 0.00 3.97 1.71", "S 0.08 3.85 -1.47", "Ta 3.36 -3.87 0.16", "Ta 2.20 -0.64 1.00", "S 3.65 -2.13 2.02", "S 3.11 -1.81 -1.10", "Ta 3.47 2.02 0.28", "Ta -3.41 -3.95 -0.25", "S -1.67 -4.66 1.37", "S -1.72 -4.92 -1.74", "S -3.32 -1.91 1.11", "S -3.92 -2.25 -2.08", "Ta -3.21 1.97 -0.08", "S -1.52 0.47 1.12", "S -1.40 1.12 -1.77", "Ta -0.04 -3.82 -0.26", "S 1.55 -4.77 1.51", "S 1.73 -4.73 -1.60", "Ta -2.44 -0.91 -0.90", "S 0.25 -1.93 1.29", "S -0.54 -2.14 -2.13"]}, "run_times": ["relaxation with rev-vdW-DF2 in our DFT code (3 atoms): 9 s on 8 vCPUs (AMD EPYC).", "starting structures, relaxed by the learned potential PET-MAD-S 1.6 (48 atoms): 29 s on 4 vCPUs (AMD EPYC).", "rev-vdW-DF2 relaxations in our DFT code, with searches for lower electronic states, 12 runs (48 to 49 atoms): 63 to 282 s each on 16 vCPUs (AMD EPYC).", "a search for resting places and paths, by the learned potential PET-MAD-S 1.6 (49 atoms): 886 s on 8 vCPUs (AMD EPYC).", "rev-vdW-DF2 climbing elastic band in our DFT code, with a search for lower electronic states at its top, 5 runs (49 atoms): 578 to 1,440 s each on 16 vCPUs (AMD EPYC).", "single points in our DFT code, with searches for lower electronic states, by rev-vdW-DF2, r²SCAN+rVV10, RPBE, 4 runs (1 to 49 atoms): 94 to 2,474 s each on 16 vCPUs (AMD EPYC).", "single points in our DFT code, with searches for lower electronic states, by rev-vdW-DF2 (48 atoms): 119 s on 16 vCPUs (AMD EPYC).", "rev-vdW-DF2 relaxation of the solid metal in our DFT code (1 atoms): 18 s on 8 vCPUs (AMD EPYC)."]}